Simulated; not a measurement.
{"material": "amorphous Al₀.₈Mg₀.₂O₁.₄ on monolayer MoSe₂", "family": "amorphous insulators on monolayer channels", "design": {"channel": "MoSe2", "host": "Al", "guest": "Mg", "share": 0.2, "nitrogen": 0}, "what": "one cell of amorphous Al₀.₈Mg₀.₂O₁.₄", "formula": "Al40Mg10O70", "method": "Quenched from the melt with the learned potential PET-MAD, which also gave the vibrations, and relaxed with its cell in r²SCAN (our DFT code). The gap with vibrations is from one snapshot, so its difference from the gap at rest is noisy. A gap is at Γ. It passes over one filled level for every 20 anions, and up to as many empty ones that are spread over fewer than ten atoms. Our DFT code is version 0.2.0, and VASP is version 6.6.1, in our patched build r10. PET-MAD gives forces in two ways, as the gradient of its energy and by a quicker direct prediction, which needn't agree with it. This cell was quenched with the gradient, and the glasses in the method's own check against measurements with the direct forces. The optical permittivity is from r²SCAN in VASP.", "check_against_measurements": {"summary": "This method failed its check, against 20 barriers for holes by photoemission on MoS₂ and WS₂ of one or more layers. A change of insulator was 1.31 eV off (root mean square), where 0.5 was allowed and predicting no change gives 1.28. The values were 1.0 eV off, and the worst, one each of TiO₂ and ZnO, 2.5 eV. Three changes of channel on silica were 0.95 eV off, against 0.57. Six conduction edges by internal photoemission were from 0.4 eV too low to 1.4 eV too high. These figures are from before hydrogen was tethered to the anions in the melt. The channel's gap, which the barrier for electrons subtracts, is unchecked, as are the density, the permittivity and the bonds.", "properties": {}}, "caveats": ["By our own rule, a cell is partly crystallised if its cations' strongest Bragg peak is over half a perfect crystal's. Glassy ones have 0.15 to 0.4 of it, and some lie between.", "The hybrid's gaps of these glasses can miss those of real films by about 2 eV either way. Silica's is 9.9 eV against a measured 8.9 (Afanas'ev and Stesmans, 2000)."], "quench_ps": 13.8, "partly_crystallised": false, "density_g_cm3": 3.002, "optical_permittivity_zz": 2.723, "gap_ev": {"r2scan": 4.236, "hse06": 5.294, "dielectric_dependent_pbe0": 7.208, "dielectric_dependent_pbe0_with_vibrations": 6.779}, "cations": {"Al": {"anions_around": 4.375, "median_bond_angstrom": 1.791}, "Mg": {"anions_around": 4.6, "median_bond_angstrom": 2.029}}, "largest_force_left_ev_angstrom": 0.02, "structure_from_learned_potential": {"lattice_angstrom": [[11.071, 0.0, 0.0], [0.0, 11.071, 0.0], [0.0, 0.0, 11.071]], "sites_fractional": [["Al", 0.0859, 0.5678, 0.8438], ["O", 0.313, 0.5458, 0.0793], ["Al", 0.5099, 0.8657, 0.9428], ["O", 0.6303, 0.2597, 0.306], ["O", 0.8054, 0.0922, 0.3653], ["O", 0.2363, 0.8123, 0.1059], ["O", 0.8815, 0.011, 0.1448], ["Al", 0.6116, 0.5072, 0.2673], ["O", 0.0247, 0.8176, 0.6781], ["Al", 0.4559, 0.2809, 0.2927], ["O", 0.4239, 0.187, 0.9276], ["Mg", 0.1649, 0.3541, 0.369], ["O", 0.5833, 0.655, 0.2181], ["O", 0.0982, 0.4367, 0.9361], ["Al", 0.238, 0.4205, 0.6464], ["O", 0.6634, 0.313, 0.8324], ["O", 0.4293, 0.9637, 0.0594], ["O", 0.0716, 0.9018, 0.9439], ["O", 0.8429, 0.9294, 0.5645], ["O", 0.4888, 0.9171, 0.7983], ["O", 0.9457, 0.172, 0.5405], ["O", 0.6424, 0.7777, 0.524], ["O", 0.7018, 0.5734, 0.9319], ["O", 0.9904, 0.5628, 0.3725], ["O", 0.5232, 0.1714, 0.6958], ["Al", 0.6478, 0.1017, 0.3335], ["Al", 0.859, 0.5775, 0.9803], ["O", 0.4736, 0.2283, 0.1413], ["Al", 0.0422, 0.1076, 0.4201], ["Al", 0.7772, 0.788, 0.6082], ["Al", 0.9856, 0.8467, 0.5219], ["Mg", 0.613, 0.8511, 0.1857], ["Al", 0.9027, 0.1025, 0.7903], ["O", 0.1875, 0.0982, 0.4857], ["Mg", 0.5128, 0.4127, 0.7781], ["O", 0.7084, 0.2244, 0.5336], ["Al", 0.954, 0.475, 0.2426], ["Al", 0.4066, 0.3147, 0.0225], ["O", 0.5154, 0.8347, 0.344], ["O", 0.3435, 0.3432, 0.7415], ["O", 0.4415, 0.7243, 0.9724], ["Al", 0.7732, 0.0747, 0.5497], ["Al", 0.5833, 0.5455, 0.5825], ["O", 0.6291, 0.0767, 0.9427], ["Al", 0.8506, 0.5605, 0.494], ["O", 0.9967, 0.9563, 0.39], ["O", 0.5079, 0.4228, 0.9653], ["O", 0.7631, 0.091, 0.7161], ["Al", 0.2907, 0.9569, 0.1456], ["O", 0.1299, 0.7738, 0.4691], ["Al", 0.3105, 0.1124, 0.3885], ["O", 0.7876, 0.8222, 0.2691], ["O", 0.6533, 0.8473, 0.0129], ["O", 0.8538, 0.4129, 0.9841], ["Al", 0.5396, 0.8949, 0.4914], ["Al", 0.6906, 0.3822, 0.9738], ["Al", 0.5548, 0.2442, 0.5543], ["Al", 0.1495, 0.2145, 0.1583], ["Al", 0.1083, 0.6749, 0.3434], ["Al", 0.7006, 0.6214, 0.776], ["O", 0.7508, 0.7724, 0.764], ["O", 0.6308, 0.0393, 0.1831], ["Al", 0.7365, 0.3078, 0.1953], ["Al", 0.2982, 0.69, 0.0222], ["Al", 0.9775, 0.3274, 0.9385], ["O", 0.8613, 0.0319, 0.9253], ["O", 0.9378, 0.2638, 0.7909], ["O", 0.8875, 0.7155, 0.5134], ["O", 0.7429, 0.2298, 0.0632], ["O", 0.1777, 0.062, 0.1224], ["O", 0.6605, 0.4348, 0.1375], ["O", 0.2694, 0.4475, 0.4878], ["O", 0.0635, 0.2145, 0.3061], ["O", 0.8569, 0.3581, 0.2796], ["O", 0.9326, 0.5898, 0.8385], ["O", 0.5345, 0.3965, 0.5828], ["O", 0.1036, 0.4363, 0.2038], ["O", 0.2985, 0.076, 0.7226], ["Mg", 0.543, 0.5911, 0.0307], ["Al", 0.3669, 0.5376, 0.3984], ["O", 0.8701, 0.5734, 0.1508], ["Mg", 0.1691, 0.7202, 0.6382], ["Al", 0.8683, 0.9634, 0.2926], ["Al", 0.3855, 0.1917, 0.7756], ["O", 0.1504, 0.6688, 0.952], ["O", 0.3947, 0.8943, 0.5519], ["Mg", 0.8352, 0.2818, 0.4324], ["Mg", 0.3194, 0.823, 0.3964], ["O", 0.0391, 0.7455, 0.2104], ["O", 0.2414, 0.8396, 0.7488], ["O", 0.2562, 0.3092, 0.069], ["O", 0.9008, 0.4132, 0.5393], ["O", 0.4647, 0.4418, 0.3062], ["O", 0.3198, 0.978, 0.3034], ["O", 0.1228, 0.3127, 0.6328], ["O", 0.6234, 0.0237, 0.4746], ["O", 0.4534, 0.1861, 0.4332], ["Al", 0.1898, 0.4516, 0.0697], ["Al", 0.5118, 0.1012, 0.0498], ["O", 0.4864, 0.616, 0.4697], ["O", 0.7409, 0.5756, 0.6221], ["Mg", 0.1563, 0.1389, 0.6515], ["O", 0.1746, 0.5562, 0.7098], ["Al", 0.9658, 0.3089, 0.636], ["O", 0.0448, 0.049, 0.7502], ["Al", 0.0995, 0.9036, 0.7887], ["Al", 0.6015, 0.7004, 0.3823], ["Al", 0.3644, 0.929, 0.7074], ["Al", 0.6446, 0.1578, 0.8024], ["O", 0.2902, 0.2448, 0.2949], ["O", 0.7051, 0.5588, 0.3928], ["O", 0.5495, 0.5813, 0.7364], ["O", 0.269, 0.6487, 0.3377], ["O", 0.9041, 0.7482, 0.0217], ["Al", 0.7578, 0.0695, 0.0516], ["Mg", 0.0177, 0.0457, 0.0329], ["O", 0.0287, 0.2232, 0.0433], ["Al", 0.8809, 0.7286, 0.1808], ["Al", 0.078, 0.7811, 0.0459], ["Mg", 0.8011, 0.8523, 0.9133]]}, "structure_after_r2scan": {"lattice_angstrom": [[10.999, -0.163, 0.078], [-0.163, 11.436, -0.06], [0.078, -0.06, 10.745]], "sites_fractional": [["Al", 0.0882, 0.5654, 0.8469], ["O", 0.3168, 0.5617, 0.0705], ["Al", 0.5159, 0.8766, 0.9372], ["O", 0.6357, 0.2594, 0.3032], ["O", 0.8079, 0.083, 0.3663], ["O", 0.2333, 0.8178, 0.1074], ["O", 0.8775, 0.9838, 0.143], ["Al", 0.6179, 0.4977, 0.2641], ["O", 0.0257, 0.8222, 0.6813], ["Al", 0.4605, 0.2799, 0.294], ["O", 0.4155, 0.1867, 0.9275], ["Mg", 0.1668, 0.3457, 0.3749], ["O", 0.5846, 0.6387, 0.2114], ["O", 0.097, 0.4403, 0.9432], ["Al", 0.2385, 0.4226, 0.6451], ["O", 0.6616, 0.3223, 0.8332], ["O", 0.4275, 0.9682, 0.052], ["O", 0.0622, 0.9007, 0.9502], ["O", 0.8415, 0.9297, 0.5706], ["O", 0.4935, 0.9225, 0.7887], ["O", 0.9437, 0.175, 0.5413], ["O", 0.6407, 0.7738, 0.5223], ["O", 0.6998, 0.5721, 0.9341], ["O", 0.9884, 0.5649, 0.3831], ["O", 0.5248, 0.1805, 0.6974], ["Al", 0.648, 0.1072, 0.3422], ["Al", 0.8612, 0.5761, 0.9816], ["O", 0.4766, 0.2293, 0.1394], ["Al", 0.0356, 0.1068, 0.4161], ["Al", 0.7743, 0.791, 0.6091], ["Al", 0.9878, 0.8476, 0.5228], ["Mg", 0.6097, 0.8623, 0.1871], ["Al", 0.9043, 0.1036, 0.7902], ["O", 0.1818, 0.0989, 0.482], ["Mg", 0.51, 0.4111, 0.7702], ["O", 0.7036, 0.2111, 0.521], ["Al", 0.9559, 0.4784, 0.2485], ["Al", 0.4092, 0.3119, 0.022], ["O", 0.5116, 0.8214, 0.3388], ["O", 0.34, 0.3397, 0.7376], ["O", 0.4464, 0.7383, 0.9747], ["Al", 0.7717, 0.0697, 0.5484], ["Al", 0.5884, 0.5409, 0.5726], ["O", 0.6277, 0.0912, 0.9426], ["Al", 0.8549, 0.5618, 0.5014], ["O", 0.9961, 0.9542, 0.3903], ["O", 0.5013, 0.4273, 0.9639], ["O", 0.7637, 0.1024, 0.7153], ["Al", 0.2886, 0.9606, 0.1412], ["O", 0.1321, 0.7755, 0.469], ["Al", 0.3103, 0.1097, 0.3867], ["O", 0.7765, 0.8119, 0.2774], ["O", 0.6614, 0.8761, 0.0119], ["O", 0.8504, 0.4142, 0.9845], ["Al", 0.5381, 0.8852, 0.4896], ["Al", 0.6826, 0.4108, 0.9654], ["Al", 0.5558, 0.2457, 0.552], ["Al", 0.1569, 0.2132, 0.1558], ["Al", 0.1088, 0.6719, 0.3464], ["Al", 0.6911, 0.6236, 0.7768], ["O", 0.7455, 0.7693, 0.7688], ["O", 0.6221, 0.0405, 0.1902], ["Al", 0.7479, 0.2992, 0.1857], ["Al", 0.2961, 0.7035, 0.0171], ["Al", 0.9738, 0.3258, 0.9476], ["O", 0.8608, 0.0246, 0.9205], ["O", 0.9407, 0.2614, 0.7954], ["O", 0.8857, 0.7189, 0.5151], ["O", 0.7838, 0.201, 0.0767], ["O", 0.1818, 0.0655, 0.1179], ["O", 0.6638, 0.418, 0.1336], ["O", 0.2732, 0.4465, 0.4841], ["O", 0.0628, 0.2134, 0.3025], ["O", 0.8604, 0.3612, 0.2796], ["O", 0.9363, 0.5868, 0.8366], ["O", 0.5428, 0.3938, 0.576], ["O", 0.1088, 0.4479, 0.2135], ["O", 0.3001, 0.0777, 0.7126], ["Mg", 0.5085, 0.59, 0.0393], ["Al", 0.3673, 0.5373, 0.3903], ["O", 0.8693, 0.5711, 0.1569], ["Mg", 0.1718, 0.7258, 0.6452], ["Al", 0.862, 0.9523, 0.2977], ["Al", 0.3828, 0.1934, 0.7719], ["O", 0.1481, 0.6746, 0.951], ["O", 0.39, 0.8878, 0.5482], ["Mg", 0.835, 0.284, 0.433], ["Mg", 0.3176, 0.8218, 0.3878], ["O", 0.0352, 0.7423, 0.2161], ["O", 0.2417, 0.8479, 0.7594], ["O", 0.261, 0.322, 0.0762], ["O", 0.896, 0.4127, 0.5463], ["O", 0.465, 0.4368, 0.3006], ["O", 0.3228, 0.9783, 0.3016], ["O", 0.1226, 0.3156, 0.6241], ["O", 0.6215, 0.0129, 0.4756], ["O", 0.4567, 0.1816, 0.4322], ["Al", 0.1961, 0.4586, 0.0746], ["Al", 0.5092, 0.1039, 0.0507], ["O", 0.4879, 0.6105, 0.4657], ["O", 0.7421, 0.5737, 0.627], ["Mg", 0.155, 0.1454, 0.6511], ["O", 0.1803, 0.5573, 0.7094], ["Al", 0.9644, 0.3102, 0.6382], ["O", 0.0479, 0.051, 0.7531], ["Al", 0.0986, 0.9103, 0.7924], ["Al", 0.6042, 0.6958, 0.3745], ["Al", 0.3635, 0.9347, 0.7048], ["Al", 0.6481, 0.171, 0.8039], ["O", 0.2924, 0.24, 0.2962], ["O", 0.7045, 0.5551, 0.396], ["O", 0.5432, 0.576, 0.7321], ["O", 0.269, 0.646, 0.3361], ["O", 0.8992, 0.7399, 0.0243], ["Al", 0.7528, 0.0512, 0.0518], ["Mg", 0.0128, 0.0471, 0.0365], ["O", 0.0394, 0.222, 0.0391], ["Al", 0.8752, 0.7225, 0.1883], ["Al", 0.0729, 0.7817, 0.0493], ["Mg", 0.8153, 0.8511, 0.9146]]}, "run_times": ["r²SCAN and HSE06 on the channel in our DFT code, 2 runs (3 to 12 atoms): 10 to 58 s each on 16 vCPUs (AMD EPYC).", "melt and quench of the film with PET-MAD, 16 runs (156 atoms): 2,537 to 3,203 s each on 4 vCPUs (AMD EPYC).", "relaxation of the sheet on the film with PET-MAD and D3, 16 runs (192 atoms): 415 to 857 s each on 4 vCPUs (AMD EPYC).", "r²SCAN+rVV10 relaxation of the stack in our DFT code, 16 runs (192 atoms): 64 to 201 s each on 16 vCPUs (AMD EPYC, Intel Xeon).", "melt, quench and vibrations of the glass with PET-MAD, on its energy's gradient, 6 runs (120 atoms): 5,809 to 6,019 s each on 4 vCPUs (AMD EPYC).", "r²SCAN relaxation of the glass in our DFT code, 6 runs (120 atoms): 62 to 354 s each on 16 vCPUs (AMD EPYC, Intel Xeon).", "levels of the glass in our DFT code, once with HSE06 and twice with dielectric-dependent PBE0, 6 runs (120 atoms): 157 to 385 s each on 16 vCPUs (AMD EPYC, Intel Xeon)."]}